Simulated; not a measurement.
{"formula": "Au3InSb2", "space_group": "I4/mmm", "property": "Mössbauer parameters", "of": {"nucleus": "197Au"}, "method": {"name": "r²SCAN", "program": "dft", "known_error": "Those of linear gold(I) were 11 to 38% too small, and those of square-planar gold(III) up to 1.9 mm/s off, most of all where the measured one is near zero."}, "notes": ["Spin–orbit coupling is left out, which can move the gradients at and beside Au, In and Sb. In our tests it moved some heavy elements' by next to nothing, and Bi's in Bi₂Se₃ by over half.", "The line was fitted to shifts from −1.47 to +2.45 mm/s, so one outside that range may be further off."], "structure": {"cell": {"a": 3.979, "c": 17.599}, "sites": [["Au", "2a", 0, 0, 0], ["Au", "4e", 0, 0, 0.3291], ["In", "2b", 0, 0, 0.5], ["Sb", "4e", 0, 0, 0.1555]], "relaxed_in": "r²SCAN", "starting_structure": "a calculated one from the Alexandria database"}, "values": {"sites": {"Au1": {"isomer_shift_mm_per_s": null, "quadrupole_splitting_mm_per_s": -2.82, "Vzz_1e21_V_per_m2": -26.6, "asymmetry": 0, "Vzz_axis": "along c (towards a neighbouring Sb)"}, "Au2": {"isomer_shift_mm_per_s": null, "quadrupole_splitting_mm_per_s": 0.97, "Vzz_1e21_V_per_m2": 9.16, "asymmetry": 0, "Vzz_axis": "along c (along its bonds to In and Sb)"}}}, "ground_state": {"method": "r²SCAN", "program": "dft", "energy_above_hull_meV_per_atom": 30, "magnetic_order": "none"}, "notes_on_the_results": {"notes": ["The parameters are for atoms at rest. Velocities are for the γ ray of 77.3 keV. The splitting has the sign of eQVzz, for the ground level's tabulated quadrupole moment Q of +547 mb (Stone, IAEA, INDC(NDS)-0833, 2021). A site's number counts its element's sites in the structure's order.", "At Au1 the isomer shift comes out as +4.63 mm/s.", "At Au2 the isomer shift comes out as +3.95 mm/s.", "By Löwdin's projections in the DFT code, Au1's d orbitals hold 9.60 electrons, and dxy + dx²−y² − (dxz + dyz)/2 − dz² is +0.06, with z along the axis of Vzz; Au2's d orbitals hold 9.64 electrons, and dxy + dx²−y² − (dxz + dyz)/2 − dz² is −0.08, with z along the axis of Vzz. These counts move charge from anions to cations, so they compare only between sites with like neighbours, and to about 0.03 electron. A positive imbalance makes Vzz more positive, but uneven p orbitals, which aren't counted, often outweigh it.", "The isomer shift is against a source in Pt, from the density at the nucleus by a straight line that is fitted to the measured shifts of 12 sites. It misses those by nearly a fifth of their range, so the shift isn't given as a value."]}, "run_times": {"this_property": ["r²SCAN single point with electric field gradients (6 atoms, 3,087 k-points): 52 s on 4 vCPUs (Intel Xeon).", "r²SCAN single point with electric field gradients on a coarser k-mesh as a check (6 atoms, 1,600 k-points): 62 s on 4 vCPUs (Intel Xeon).", "r²SCAN single point (6 atoms, 675 k-points): 16 s on 4 vCPUs (AMD EPYC).", "Together these used 8.7 vCPU-minutes."]}}